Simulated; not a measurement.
{"fragment": "AlFI2", "formula": "AlFI2", "face": "D0₂₃-ZrAl₃(110)", "about": "Part of a network of reactions for the thermal atomic layer deposition of ZrAl3 on itself. The slab was cut from the crystal at rev-vdW-DF2's lattice (a = 4.007, c = 17.296 Å), and is 8.6 Å thick, with its lowest 57% of atoms held and Al outermost. In rev-vdW-DF2 it had the lowest surface energy of 26 endings of 5 low-index faces that aren't polar, each in its smallest cell, at chemical potentials midway between those of the film's equilibria with its two neighbouring solids. In rev-vdW-DF2's tests of this slab with Cl, CO and an adatom, a finer k-mesh than the energies' moved an energy of adsorption by up to 0.03 eV (1.9%), a wider cell (where the site was the same) by 0.01 eV (0.7%), and more held layers by 0.05 eV (3.6%), where the percentages are of those energies' mean size. The film is taken to be this form of the crystal, though it may grow in another, or be amorphous.", "method": "Plane-wave PAW DFT. rev-vdW-DF2 made the structures and vibrations, from starts that learned potentials proposed, and r²SCAN+rVV10, optB88-vdW and RPBE are single points on those structures. optB88-vdW is close kin to rev-vdW-DF2, so their agreement shows little, and RPBE has no dispersion, so it binds large fragments too weakly. A star marks what is adsorbed. Each fragment is alone in its cell on a clean face, where a film that grows is crowded and rough. Energies are electronic, with no zero-point energy unless they say so. The slab is Al66Zr18, with its lowest 48 atoms held, in a cell of 1.47 nm² by 25 Å, with a dipole correction. Its k-mesh is 2×2 shifted for structures and 3×3 shifted for energies, which are extrapolated from a Gaussian smearing of 0.2 eV. Each energy had a search for lower electronic states. rev-vdW-DF2's also tested for a magnet, and the other methods have spin only where it found one. Free molecules and solids were relaxed in rev-vdW-DF2 too, in cells and meshes of their own, and each method has one cutoff for them and the slab. Atoms count as bonded within 1.22 times the sum of their covalent radii plus 0.1 Å, and hollows of different stacking aren't told apart. Wavenumbers are with the slab held still, so by the reduced mass the stretch of a bond to one of its atoms is too low, by up to about half where that atom is much the lighter.", "search": "The learned potential PET-MAD relaxed 112 starts, which were made by docking it at random sites. It then tried 64 changes to the lowest. Another learned potential relaxed 144 more starts. DFT relaxed 3 of the proposed structures.", "known_errors": ["Against 9 binding energies of H, O and small molecules on Ru, Rh and Ir, derived from measurements, the mean absolute error was 0.33 eV (29% of the mean size) in rev-vdW-DF2, 0.49 (43%) in r²SCAN+rVV10, 0.33 (29%) in optB88-vdW and 0.29 (25%) in RPBE. In rev-vdW-DF2, all of them were too strong. RPBE's error is mostly that of NH₃ and two alkanes, which it binds too weakly or not at all. In rev-vdW-DF2, 7 differences between them of over 0.2 eV (0.61 on average) were 25% off, and 100% had the right sign. So rev-vdW-DF2 missed our pass mark (0.2 eV and 25%, with differences under 50% off and 85% right in sign). Trends between faces are barely tested. No measured case had a halogen, a precursor or a large ligand, or was on Mo or a compound.", "In all 26 whole reactions that were checked against tabulated enthalpies (of metal halides, carbonyls and RuO₄), all four methods put the way from the gaseous precursor to the film too far uphill, by a mean 1.6 to 1.9 eV a molecule (47% to 57% of the mean size). Their spread doesn't show this error, and how it's shared among the steps is unknown.", "A random 75 early fragments were searched again, about three times as hard and from another seed. In rev-vdW-DF2 that found a state over 0.1 eV lower (3% of a mean formation energy) in 6 of them, by at most 0.8 eV. The larger ones among them had had about 50 to 65 starts on PET-MAD, where later ones have 112."], "first_starts_that_became_something_else_on_PET-MAD": {"AlFI* + I*": 29, "AlF* + 2 I*": 1}, "adsorption_energy_eV": {"reaction": "AlFI2(g) → AlFI2*", "rev-vdW-DF2": -2.62, "r²SCAN+rVV10": -2.78, "optB88-vdW": -2.6, "RPBE": -1.73, "range": "1.05 eV, 43% of their mean size (0.18 eV without RPBE)", "signs": "agree"}, "formation_energy_eV": {"reaction": "Al(solid) + HF(g) + 2 HI(g) → AlFI2* + 1.5 H2(g)", "rev-vdW-DF2": -5.66, "r²SCAN+rVV10": -5.93, "optB88-vdW": -5.91, "RPBE": -4.68, "range": "1.25 eV, 23% of their mean size (0.27 eV without RPBE)", "signs": "agree"}, "desorption": {"about": "Whole, by detailed balance with an ideal gas, assuming that every collision sticks with no barrier, on 15 sites a nm². It may react sooner. The adsorbate's atoms vibrate harmonically on a rigid slab, with imaginary modes and those under 50 cm⁻¹ raised to that, which understates the entropy of what is loosely bound.", "°C": [200, 300, 400], "rev-vdW-DF2_zero_point_change_on_adsorbing_eV": 0.01, "free_energy_of_adsorption_at_10_Pa_eV": {"rev-vdW-DF2": [-1.24, -0.97, -0.69], "r²SCAN+rVV10": [-1.4, -1.13, -0.86], "optB88-vdW": [-1.22, -0.95, -0.68], "RPBE": [-0.35, -0.07, 0.2]}, "log10_rate_constant_per_s": {"rev-vdW-DF2": [-9.6, -4.9, -1.6], "r²SCAN+rVV10": [-11.3, -6.3, -2.8], "optB88-vdW": [-9.4, -4.7, -1.5], "RPBE": [-0.1, 3.0, 5.1], "range": [11.2, 9.3, 7.9], "range_without_RPBE": [1.9, 1.6, 1.3]}}, "in_rev-vdW-DF2": {"bonded": "Al to 3 Al and 1 Zr; F to 1 Al; I to 1 Al (×2)", "bonds_to_the_slab_Å": {"Al1–Al(s)": [2.79, 2.96, 2.96], "Al1–Zr(s)": [2.8], "F2–Al(s)": [1.89], "I3–Al(s)": [3.0], "I4–Al(s)": [2.85]}, "own_bonds_Å": {"Al1–F2": 1.85, "Al1–I3": 2.65, "Al1–I4": 2.71}, "bader_charge_e": -1.23, "bader_charges_e": {"Al1": 1.16, "F2": -0.98, "I3": -0.7, "I4": -0.71}, "work_function_eV": {"clean": 4.21, "with_it": 4.49}, "d_band_centre_of_the_bonded_atoms_when_clean_eV": 1.24, "largest_move_of_a_slab_atom_Å": 0.16, "wavenumbers_cm-1": "25 33 42 60 71 95 159 171 269 282 326 455", "poses_and_their_eV_above_it_on_the_structures_mesh": [["Al to 3 Al and 1 Zr; F to 1 Al; I to 1 Al (×2)", 0.0], ["Al to 3 Al and 1 Zr; F to 1 Al; I to 1 Al (×2)", 0.05]], "structure_Å": "Al1 0.00 0.00 1.29; F2 0.14 -1.82 1.60; I3 2.19 0.55 2.68; I4 -2.15 0.46 2.87; Zr(s) -0.09 0.37 -1.48; Al(s) -2.57 0.84 0.08; Al(s) 2.54 -0.13 -0.23; Al(s) 0.46 -2.32 -0.19"}, "run_times": ["a search for a fragment's poses with the learned potential PET-MAD (88 atoms): 596 s on 16 vCPUs (AMD EPYC).", "relaxations with a learned potential, and not DFT (88 atoms): 26 s on one shared H100.", "rev-vdW-DF2 relaxation of a slab, 4 runs (84 to 88 atoms): 34 to 100 s each on 16 vCPUs (AMD EPYC, Intel Xeon).", "rev-vdW-DF2 single point on a slab, with a search for lower electronic states, 3 runs (84 to 88 atoms): 63 to 272 s each on 16 vCPUs (AMD EPYC, Intel Xeon).", "r²SCAN+rVV10 single point on a slab, with a search for lower electronic states, 2 runs (84 to 88 atoms): 99 to 111 s each on 16 vCPUs (AMD EPYC).", "optB88-vdW single point on a slab, with a search for lower electronic states, 2 runs (84 to 88 atoms): 56 to 86 s each on 16 vCPUs (AMD EPYC, Intel Xeon).", "RPBE single point on a slab, with a search for lower electronic states, 2 runs (84 to 88 atoms): 31 s each on 16 vCPUs (AMD EPYC).", "rev-vdW-DF2 force constants of an adsorbate by finite differences in the DFT code (88 atoms): 251 s on 16 vCPUs (AMD EPYC)."]}